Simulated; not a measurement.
{"property": "capture of carriers at a defect's level", "host": "β-Si₃N₄", "formula": "Si3N4", "space_group": "P6_3/m", "defect": "an interstitial H next to an interstitial H", "symbol": "H_i–H_i", "level": "(-1/-2)", "method": "Every value is calculated by DFT, and not measured, in our plane-wave PAW DFT code. Each is under its method's name: the screened hybrid HSE06; DD-r²SCAN, which is r²SCAN with a share of 1/ε∞ = 0.248 of unscreened exact exchange; the middle-range hybrid HISS; or plain r²SCAN, whose gap is too narrow. The cell has 168 sites, on r²SCAN's lattice, with one mean-value k-point and smooth cutoffs centred on 480 eV (HSE06 and HISS) and 510 eV (DD-r²SCAN and r²SCAN). Each charge's start came from a search of many sites, shapes and spins in r²SCAN and HSE06, on an earlier build. HSE06 relaxed those starts. To find two states that a downhill path joins, one charge's structure is then given the other charge and relaxed. Each method relaxed both states at those spins, and followed each along the line through the minima, with closed shells kept unpolarised. Lower electronic states were searched for at both minima's structures, and not at the other points. The points take a looser SCF tolerance than the default, which moved a test's energy by under 0.2 meV. Where the carrier leaves its orbital on the defect, the difference of the two curves is extended as a straight line. Levels have Kumagai and Oba's correction (Phys. Rev. B 89, 195205), and count from that method's own band edges. The ions beyond the cell are added, as a second vibration that a point charge displaces, to the relaxation energies, Huang–Rhys factors, light, barriers and cross-sections. Cross-sections follow Alkauskas, Yan and Van de Walle (Phys. Rev. B 90, 075202), on each method's anharmonic curves. All take HSE06's electron–phonon coupling with the bands within 26 meV of the edge, uncorrected for the cell's charge, and a point charge's Sommerfeld factor at HSE06's harmonic mean mass. That analysis is by our own code. There is no spin–orbit coupling, dispersion term, vibrational entropy or narrowing of the gap by vibrations.", "lab_check": {"result": "This kind missed most of the marks that were set before it was compared with measurements. Only its levels passed. The figures are HSE06's, mostly for Si, Ge and GaN, and no gate oxide or silicon nitride was checked.", "levels": "Passed in HSE06 and DD-r²SCAN, and missed in the other two. 55 of 57 were found, and missed by 0.13 eV on average (10% of the gap), and by up to 0.67. DD-r²SCAN's missed by 0.13, HISS's by 0.18 and r²SCAN's by 0.28. Differences within a host missed by 0.14 eV, which is 90% of their mean size, though those over 0.2 eV had the right sign in 93% of pairs. The only three in oxides (Ga₂O₃ and ZnO) were all about 0.4 eV too shallow (34 to 71% of their depth). HSE06's gaps of GaN and AlN are 8% too narrow, and the other hybrids' 5 to 16% too wide. Oxides' gaps may be further off.", "relaxation_energies": "Missed. 20 were too large by 0.17 eV on average (53% of the measured mean), as an offset and not a factor, and the other hybrids' were larger still. In GaN about 0.07 eV of that comes from how the measured ones are defined. Changes within a host were good to 28%, and those over 0.1 eV had the right sign in 96% of pairs. Ten phonon energies were 37% too low, largely as they leave out the ions beyond the cell.", "light": "Missed. All 16 energies were too low, by 0.45 eV on average (17%; DD-r²SCAN's missed by 12% and HISS's by 11%) and by up to 1.3 in ZnO, though changes over 0.2 eV within a host all had the right sign. Ten widths in GaN were within 11% on average, but their order was unreliable.", "cross_sections": "Missed badly. 30 of 44 got a value. The 16 that release under three times their relaxation energy were off by a median factor of 10, and by up to 10⁵. The other 14 were off by a median factor of about 6,000, and by up to 10¹⁰ or more, nearly all too low, as were all 7 at attractive centres.", "barriers": "Missed. The cross-sections' own had a value for only 11, which missed by 0.02 eV on average, or as much as their size. Of the 16 classical barriers on the curves, 8 were under 0.1 eV, and the rest were 0.12 to 2.3 eV. So a high barrier or a small cross-section here doesn't show that the real capture is slow."}, "known_error": "A random sample, of 69 levels of 25 defects, was repeated in HSE06 in a cell about twice as large, at one k-point. In gaps over 2 eV the levels moved by 0.3% of the gap on average, the relaxation energies by 1.5% of their mean and the barriers by 5% of theirs. In narrower gaps those were 1.3%, 7% and 27%, the last mostly in a few cases. Cross-sections typically moved under twofold, but at worst by over 10⁵ (in Ge). By the later, fuller set of those repeats, about one in nine distances between the minima, and one in seven Huang–Rhys factors, moved by 10% or more. Searching 26 crossings in all coordinates changed their barriers by about 20% of their mean, and lowered 5 by over 0.1 eV. In a small cell, VASP's HSE06 repeated 172 sums of the two relaxation energies to 0.3% of their mean in the wider gaps, and to 0.5% in the narrower. In one more it ended in another electronic state, and was 55% higher. A barrier that rests on an extended curve is rough. Searching 61 defects again, with three times the random moves, found a lower state at 7 of their 183 stable charges (4%).", "definitions": "Q is the mass-weighted distance along the straight line from the higher charge's minimum (x = 0) to the lower's (x = 1). A charge's relaxation energy is its energy at the other's structure above its own minimum. Its phonon energy is from the cell's curvature along Q about that minimum, and its Huang–Rhys factor counts the phonons in its relaxation. A barrier on the curves is the least classical energy at which the two states meet, with the carrier at its band's edge. Tunnelling or a crossing off the line can make a real activation energy far lower, and a repulsive centre's field adds to it. Marcus's is (released − λ)²/4λ, for the mean relaxation energy λ, where the two are within twofold. A capture is inverted if it releases more than the final charge's relaxation energy. Light's energies are vertical ones, between the level and that band's edge. They're given where they lie in the gap and both charges keep the carrier on the defect, and don't show that it glows. A width is at half height, for a Gaussian. It takes one vibration along the line for all those in the cell, and so is narrower than they would give wherever soft and stiff ones both take part. A cross-section is for direct capture by many phonons alone, into one final structure, and is the coefficient over √(3kT/m), with the density-of-states mass. It leaves out capture through excited or hydrogen-like states, other vibrations, Auger capture and light, so a real one can be far larger. The carrier is taken to be in its band, though many oxides trap holes by themselves. A host's atom between the sites, with an empty site beside it, has sometimes just swung aside by about 1 Å, with its bonds whole. A small v is a vacancy.", "notes_with_values_in_HSE06_unless_they_name_another_method": ["Some of these results are doubtful; see the notes after them."], "band_gap_eV": {"HSE06": 5.77, "DD-r²SCAN": 6.95, "HISS": 6.62, "r²SCAN": 4.99}, "level_above_valence_band_eV": {"HSE06": 5.36, "DD-r²SCAN": 6.12, "HISS": 6.1, "r²SCAN": 4.81}, "distance_between_the_minima_u½Å": {"HSE06": 2.58, "DD-r²SCAN": 2.53, "HISS": 2.5, "r²SCAN": 2.6}, "longest_move_of_an_atom_Å": {"HSE06": 0.27, "DD-r²SCAN": 0.27, "HISS": 0.26, "r²SCAN": 0.27}, "part_of_each_relaxation_energy_from_ions_beyond_the_cell_eV": 0.21, "states": [{"charge": -1, "net_spin_μB": 1, "structure_in_HSE06": "One H lies between the sites, with 1 H at 0.74 Å, 6 N at 2.52 to 2.66 Å and 5 Si at 2.71 to 2.92 Å. One H lies between the sites, with 1 H at 0.74 Å, 6 N at 2.52 to 2.66 Å and 5 Si at 2.71 to 2.92 Å. Those two atoms are 0.74 Å apart. Only an atom's twelve nearest neighbours are counted, and others may be as near as the last.", "relaxation_energy_eV": {"HSE06": 2.02, "DD-r²SCAN": 2.12, "HISS": 2.18, "r²SCAN": 2.01}, "phonon_energy_meV": {"HSE06": 46, "DD-r²SCAN": 49, "HISS": 50, "r²SCAN": 45}, "Huang_Rhys_factor": {"HSE06": 41.0, "DD-r²SCAN": 41.0, "HISS": 41.0, "r²SCAN": 41.0}}, {"charge": -2, "net_spin_μB": 0, "structure_in_HSE06": "One H lies between the sites, with 1 H at 0.74 Å, 6 N at 2.52 to 2.68 Å and 5 Si at 2.65 to 2.90 Å. One H lies between the sites, with 1 H at 0.74 Å, 6 N at 2.51 to 2.67 Å and 5 Si at 2.65 to 2.90 Å. Those two atoms are 0.74 Å apart. Of the host's other atoms, these have drawn together: Si–Si from 2.91 to 2.38 Å, Si–Si from 3.05 to 2.56 Å and Si–Si from 3.05 to 2.56 Å. Only an atom's twelve nearest neighbours are counted, and others may be as near as the last.", "relaxation_is_a_rough_one_from_an_extended_curve_in": "HSE06 and r²SCAN", "relaxation_energy_eV": {"HSE06": 1.59, "DD-r²SCAN": 1.58, "HISS": 1.6, "r²SCAN": 1.46}, "phonon_energy_meV": {"HSE06": 53, "DD-r²SCAN": 54, "HISS": 55, "r²SCAN": 52}, "Huang_Rhys_factor": {"HSE06": 28.0, "DD-r²SCAN": 27.0, "HISS": 27.0, "r²SCAN": 26.0}}], "electron_capture": {"reaction": "H_i–H_i(-1) + e⁻ → H_i–H_i(-2)", "centre": "repulsive", "energy_released_eV": {"HSE06": 0.41, "DD-r²SCAN": 0.83, "HISS": 0.52, "r²SCAN": 0.18}, "Marcus's_barrier_eV": {"HSE06": 0.27, "DD-r²SCAN": 0.14, "HISS": 0.25, "r²SCAN": 0.35}, "absorbed_light_that_frees_the_carrier_eV": {"HSE06": 2.43, "DD-r²SCAN": 2.96, "HISS": 2.7, "r²SCAN": 2.19}, "direct_multiphonon_cross_section_at_300_K_cm²": {"HSE06": 8.1e-22, "DD-r²SCAN": 2.1e-19, "HISS": 1.9e-21, "r²SCAN": 2.4e-23}, "its_range_among_the_hybrids_in_decades": 2.4, "in_HSE06": {"coupling_eV_per_u½Å": 0.039, "coupling_taken_at": "H_i–H_i(-2)", "Sommerfeld_factor_at_300_K": 0.0019, "coefficient_at_300_K_cm³_per_s": 1.1e-14, "cross_section_cm²": {"150 K": 1.2e-24, "450 K": 2.4e-20}, "its_activation_energy_near_300_K_eV": 0.24}}, "hole_capture": {"reaction": "H_i–H_i(-2) + h⁺ → H_i–H_i(-1)", "centre": "attractive", "energy_released_eV": {"HSE06": 5.36, "DD-r²SCAN": 6.12, "HISS": 6.1, "r²SCAN": 4.81}, "barrier_rests_on_an_extended_curve_in": "HSE06, DD-r²SCAN, HISS and r²SCAN", "barrier_on_the_curves_eV": {"DD-r²SCAN": "over 2.5", "HISS": "over 2.5"}, "Marcus's_barrier_eV": {"HSE06": 1.74, "DD-r²SCAN": 2.45, "HISS": 2.35, "r²SCAN": 1.36}, "emitted_light_eV": {"HSE06": 3.34, "DD-r²SCAN": 3.99, "HISS": 3.92, "r²SCAN": 2.8}, "its_width_at_0_K_eV": {"HSE06": 0.8, "DD-r²SCAN": 0.83, "HISS": 0.85, "r²SCAN": 0.8}, "doubts_on_the_cross_section": "An attractive centre often captures much faster through its hydrogen-like states.", "direct_multiphonon_cross_section_at_300_K_cm²": {"HSE06": "under 1e-24", "DD-r²SCAN": "under 1e-24", "HISS": "under 1e-24", "r²SCAN": 1.9e-22}, "in_HSE06": {"coupling_eV_per_u½Å": 0.081, "coupling_taken_at": "H_i–H_i(-2)", "Sommerfeld_factor_at_300_K": 41.0}}, "agreement_between_methods": {"the_level_lies": {"in the gap's upper half": "HSE06, DD-r²SCAN, HISS and r²SCAN"}, "the_lower_barrier_on_the_curves_is": {"the electron's": "HSE06, DD-r²SCAN, HISS and r²SCAN"}, "the_electron's_capture_is": {"not inverted": "HSE06, DD-r²SCAN, HISS and r²SCAN"}, "the_hole's_capture_is": {"inverted": "HSE06, DD-r²SCAN, HISS and r²SCAN"}, "range_of_λ_among_the_hybrids_as_percent_of_its_mean": 4}, "atoms_in_HSE06": {"orbital_that_takes_the_carrier": "By Löwdin's projections at x = 0.5 and one k-point, which can make like atoms differ, it has 21% on Si2 (mostly p), 21% on Si3 (mostly p), 9% on N2 (mostly p), 8% on Si1 (mostly p), 7% on N3 (mostly s) and 7% on N4 (mostly s), and 4% on the half of the atoms that is furthest from the defect.", "columns": "atom | place at x = 0, in Å from the defect's middle | move to x = 1, in Å | moments at x = 0 and 1, in μB | Bader charges likewise", "nearest_atoms": ["H1 | 0.00 0.00 0.37 | 0.05 -0.04 0.00 | 0.00 0.00 | -0.01 -0.01", "H2 | 0.00 0.00 -0.37 | 0.04 -0.03 0.00 | 0.00 0.00 | -0.01 -0.01", "N1 | -2.49 0.23 0.00 | 0.06 -0.07 0.00 | 0.00 0.00 | -2.39 -2.36", "N2 | 1.21 -2.20 0.00 | 0.06 -0.06 0.00 | 0.10 0.00 | -2.52 -2.40", "N3 | -1.41 -1.89 1.48 | -0.01 0.06 0.17 | 0.06 0.00 | -2.42 -2.43", "N4 | -1.41 -1.89 -1.48 | -0.01 0.06 -0.17 | 0.06 0.00 | -2.42 -2.43", "Si2 | 0.14 -2.69 1.27 | -0.10 0.04 -0.08 | 0.22 0.00 | 2.94 2.62", "Si3 | 0.14 -2.69 -1.27 | -0.10 0.04 0.09 | 0.22 0.00 | 2.94 2.60", "N5 | 0.97 -2.16 -2.84 | 0.00 0.00 -0.01 | 0.00 0.00 | -2.37 -2.35", "N6 | 0.97 -2.17 2.84 | 0.00 0.00 0.01 | 0.00 0.00 | -2.37 -2.35", "N7 | -3.82 -2.18 0.00 | 0.10 -0.04 0.00 | 0.00 0.00 | -2.40 -2.38"]}, "curves_in_HSE06": {"columns": "x | Q in u½Å | the cell's energy in eV above its own minimum, of H_i–H_i(-1) | of H_i–H_i(-2). Brackets mark a point that the curve leaves out, as one charge's electrons are changing their state there or before it, and a dash one that wasn't obtained.", "points": ["-1.30 | -3.35 | 2.531 | –", "-0.93 | -2.41 | 1.384 | (2.694)", "-0.61 | -1.56 | 0.595 | (2.028)", "-0.29 | -0.74 | 0.136 | (1.602)", "0.00 | 0.00 | 0.000 | (1.248)", "0.25 | 0.64 | 0.105 | 0.863", "0.50 | 1.29 | 0.428 | 0.450", "0.75 | 1.93 | 0.990 | 0.127", "1.00 | 2.58 | 1.818 | 0.000", "1.27 | 3.27 | 3.037 | 0.180", "1.48 | 3.83 | 4.263 | 0.622", "1.71 | 4.40 | 5.756 | 1.421", "1.94 | 4.99 | (7.286) | 2.622"]}, "host_crystal": {"primitive_cell_Å": ["0.0000 0.0000 -2.9061", "3.8027 -6.5865 0.0000", "-7.6055 0.0000 0.0000"], "supercell_matrix": [[0, 2, 1], [0, 1, -1], [-4, -1, 0]], "nearest_image_Å": 13.2, "means_over_directions_in_r²SCAN": {"optical_permittivity": 4.02, "static_permittivity": 7.75, "mean_longitudinal_optical_phonon_meV": 130}, "masses_of_one_band_and_valley_in_HSE06": {"electron": {"density_of_states": 0.71, "harmonic_mean": 0.47}, "hole": {"density_of_states": 1.0, "harmonic_mean": 0.96}}}, "notes_on_the_results": {"notes_with_values_in_HSE06_unless_they_name_another_method": ["H_i–H_i(-1) is never the lowest charge (a negative U), by at least 0.85 eV: 0 and -2 are equal at 5.02 eV from the valence band's edge.", "This H_i–H_i(-2) lies 1.20 eV above the lowest that was found at that charge, and so is metastable. The level between the two charges' lowest states is at 4.17 eV from the valence band's edge.", "At the other charge's structure H_i–H_i(-2) has a lower electronic state than the one whose values are given: by 0.05 eV in DD-r²SCAN (net spin 0 μB) and 0.07 eV in HISS (net spin 0 μB).", "In the search for starts this pair at -2 lay above its separated parts at every Fermi level, so there it isn't bound, and would last only while they can't move."]}, "run_times": ["HSE06 relaxation and search for lower electronic states in our DFT code, 4 runs (170 atoms): 20 to 27 s each on one H100.", "HSE06 in our DFT code: both charges' relaxations, the points of both curves, and the searches for lower electronic states (170 atoms): 150 s on one H100.", "HSE06 relaxation of the perfect supercell, and band edges in the primitive cell, in our DFT code (168 atoms): 27 s on one H200.", "HSE06 electron–phonon couplings with the band edges in our DFT code (170 atoms): 49 s on one H100.", "DD-r²SCAN in our DFT code: both charges' relaxations, the points of both curves, and the searches for lower electronic states (170 atoms): 221 s on one H100.", "DD-r²SCAN relaxation of the perfect supercell, and band edges in the primitive cell, in our DFT code (168 atoms): 17 s on one H200.", "HISS in our DFT code: both charges' relaxations, the points of both curves, and the searches for lower electronic states (170 atoms): 224 s on one H100.", "HISS relaxation of the perfect supercell, and band edges in the primitive cell, in our DFT code (168 atoms): 37 s on one H200.", "r²SCAN in our DFT code: both charges' relaxations, the points of both curves, and the searches for lower electronic states (170 atoms): 584 s on 32 vCPUs (AMD EPYC 9755).", "r²SCAN relaxation of the perfect supercell, and band edges in the primitive cell, in our DFT code (168 atoms): 12 s on 32 vCPUs (AMD EPYC)."]}